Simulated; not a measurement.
{"formula": "Ag2HgSnS4", "space_group": "I-42m", "property": "second-order optical susceptibility", "method": {"name": "r²SCAN perturbation theory to third order, for the electrons at low frequency with the ions held, on the structure from r²SCAN+rVV10", "program": "The DFT code, with our own scripts for the figures over directions", "known_error": "The error of these figures isn't known, since our tests against measurement counted no such run."}, "notes": ["The response has local fields but no excitons, and keeps r²SCAN's own gap, which is about 0.3 eV on its k-mesh, though a mesh can miss the band edges.", "A direction in square brackets is a lattice vector's.", "The values leave out spin–orbit coupling.", "The remaining notes are on the crystal's structure and ground state.", "The ground state's two gaps alone don't show whether spin–orbit coupling has inverted the bands.", "r²SCAN+rVV10 puts Cu's and Ag's filled d levels too high, so such a compound's gap is typically 0.6 to 1.1 eV too narrow, and can close."], "caution": "Some of these results are doubtful; see the notes after them.", "structure": {"cell": {"a": 5.721, "c": 11.885}, "sites": [["Ag", "4d", 0, 0.5, 0.25], ["Hg", "2a", 0, 0, 0], ["Sn", "2b", 0, 0, 0.5], ["S", "8i", 0.2385, 0.2385, 0.3772]], "relaxed_in": "r²SCAN+rVV10", "starting_structure": "a calculated one from the Alexandria database"}, "values": {"powder_d_pm_per_V": null, "largest_d_with_pump_and_harmonic_polarised_alike_pm_per_V": null}, "ground_state": {"method": "r²SCAN+rVV10", "program": "dft", "energy_above_hull_meV_per_atom": 21, "magnetic_order": "none"}, "notes_on_the_results": {"notes": ["This run failed a check, so its figures are only in these notes, as calculated, and aren't given as values. In r²SCAN+rVV10 the gap is only 0.27 eV, which is too small for us to rely on a response of third order. In r²SCAN+rVV10 the least direct gap is only 0.27 eV, which is too small for us to rely on a response of third order.", "d = χ⁽²⁾/2 in pm/V, with x, y and z along a, b and c: d₁₄ = −7.64, and symmetry gives the rest.", "Kurtz and Perry's root mean square over orientations, as for a powder, is 6.46 pm/V. With the pump and its harmonic polarised alike, d reaches 8.83 pm/V, along [221].", "The electrons' refractive index at low frequency is 2.988 for light polarised across c and 2.915 along it. Miller's ratio, the powder's d over the cube of the mean susceptibility of 7.79, is 0.014 pm/V.", "The k-points, the basis and the real-space grids leave an error of up to about 8% of the largest entry of χ⁽²⁾. That is the program's own bound, whose part from the k-points was 2 to 25 times the true error in our tests."]}, "run_times": {"this_property": ["r²SCAN DFPT Raman tensors and χ⁽²⁾ with their ground state (8 atoms, 4×4×4 k-mesh, 1,200-point k-mesh for the field's response in a reduced basis): 92 min on 16 vCPUs (Intel Xeon)."]}}